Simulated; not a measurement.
{"material": "amorphous SiO₂/largely crystalline HfO₂ with an oxide layer of 75% Dy and 25% Sn", "family": "dipole layers between amorphous silica and largely crystalline hafnia", "design": {"dopant": "Dy", "codopant": "Sn", "share": 25}, "added_cations_1e14_per_cm2": {"Dy": 5.44, "Sn": 1.81}, "method": "Learned potentials made this structure. NEP89 quenched the two films, and PET-MAD relaxed them, and then, with every mass set to 25 u, melted the middle of the stack at 5000 K, held it at 3200 K for 4.5 ps, cooled it to 1400 K in 9 ps and then to 100 K, and relaxed it. r²SCAN in our DFT code at 500 eV (PAW, Γ point, dipole correction) then relaxed it for up to 12 steps, towards 0.12 eV/Å. Atoms tagged 0 stayed where the potentials put them, and those tagged 2 moved as one body. The undoped stacks' and crystalline oxides' values were calculated beforehand in our DFT code, with the same PAW files. A threshold shift is the vacuum step of a blank, which is the same stack with a layer of HfO₂, less this stack's. The learned potential is poor for open 4f shells, so it melted Y in place of Dy, and only the DFT relaxation tells the two apart. There Dy is trivalent, with its 4f electrons held in the core, so their levels are left out of the gap.", "check_against_measurements": "This method missed its check: for six elements, differences between mean shifts were 0.32 V off, where 0.25 was allowed and predicting no change gives 0.44. That supports a large change's direction, and not its size. The other quantities are unchecked. Measured with Dy alone, in other stacks: about −0.25 V from a 1 nm cap, of which an unknown share reached the interface (Van Elshocht et al., Journal of Vacuum Science and Technology B 27, 209, 2009). No measured shift was compared for Sn.", "limits": "There is no silicon channel, gate metal or fixed charge, and the layer was put at the interface by hand. The potentials have no explicit long-range electrostatics. PET-MAD's energies favour large dipoles more than r²SCAN's do, so it probably exaggerates differences between layers. The slab's free faces can set its gap. The melt's height is fixed by an assumed volume for each oxide, which the added thickness mostly repeats.", "note": "This is one small glass. Its step scatters from glass to glass by 0.6 to 1.2 V, depending on the layer, so only the mean of many is a prediction. A state's shares are as our DFT code divides it among the atoms, and another division would give other shares.", "caution": "Some of these results are doubtful; see the notes after them.", "zero_of_the_shifts": "The blank only adds HfO₂ to HfO₂, which should shift nothing, yet its vacuum step lies 0.26 ± 0.05 V from that of the stack with no layer, for an unknown cause. So the zero of these shifts is unsure by about that much, and those from the blank were mostly more negative than the measured ones. This layer's mean shift is negative from the blank and positive from the stack with no layer, so the calculation doesn't show which way it moves a threshold.", "threshold_shift_of_all_cells_V": {"mean": -0.245, "standard_error": 0.073, "cells": 123, "mean_from_the_stack_with_no_layer": 0.01}, "r2SCAN": {"vacuum_step_hafnia_less_silica_eV": -1.832, "slab_gap_eV": 3.632, "highest_filled_state_shares": {"O": 0.95, "Si": 0.04, "Hf": 0.0, "Sn": 0.0, "Dy": 0.01}, "lowest_empty_state_shares": {"O": 0.56, "Si": 0.01, "Hf": 0.1, "Sn": 0.28, "Dy": 0.04}, "threshold_shift_V": 0.806, "largest_force_left_eV_per_angstrom": 0.088, "dopants": {"Dy": {"effective_coordination_number": 5.19, "oxygen_bond_angstrom": 2.279, "share_of_its_oxygens_on_Si": 0.5, "share_of_its_oxygens_on_Hf": 0.46}, "Sn": {"effective_coordination_number": 4.73, "oxygen_bond_angstrom": 2.027, "share_of_its_oxygens_on_Si": 0.4, "share_of_its_oxygens_on_Hf": 0.5}}, "Si_O_Si_bridges": 40, "oxygens_on_one_Si": 16, "O_O_bonds": 0}, "structure_from_the_learned_potentials": {"cell_angstrom": [10.5, 10.5, 29.0], "elements": "O Si O Si O O O O O O Si O Si O O O O Si O Si O O O Si O O Si O O O O Si Si Si O O Si O Si O O O O O O O Si Si Si O Si O Si Si O Si O O O O Si O Si Si O O O O O O Si O O Hf O O O O O O O Hf O O Hf O O Hf Hf Hf Hf O O O O O Hf O O O O O Hf O Hf Hf Hf O Hf O Hf Hf O O O Hf O Hf Hf O O O O Hf O O O O O O Hf O O Hf O O Hf O O Hf Hf O O O O Sn O Dy Dy O O Sn O O O O Dy O O O O Dy Dy Dy O", "tags": "100011000101101101011011100110011111000111001110001001111000010000000100112112122211122211122211212112212121122112112112212212222112221121122211111111111111111111111", "positions_angstrom": [[4.912, 4.647, 12.385], [8.499, 0.38, 6.497], [6.005, 5.307, 8.089], [9.253, 5.872, 7.032], [9.589, 1.791, 18.369], [6.97, 3.55, 9.949], [2.183, 1.842, 8.277], [8.112, 10.235, 7.94], [0.698, 2.908, 6.357], [6.473, 9.055, 9.656], [9.8, 2.844, 7.204], [9.738, 8.336, 10.414], [0.993, 1.974, 9.406], [5.594, 0.103, 7.47], [0.344, 4.852, 12.516], [0.882, 3.41, 10.147], [1.512, 9.627, 7.946], [6.189, 8.705, 11.238], [10.091, 1.973, 8.541], [9.635, 6.856, 9.855], [4.125, 6.59, 10.733], [7.318, 10.379, 5.485], [6.453, 1.05, 9.774], [4.03, 5.04, 11.11], [8.615, 1.614, 11.154], [7.854, 5.862, 6.199], [1.434, 7.113, 6.182], [0.566, 9.814, 12.931], [2.634, 8.482, 9.915], [1.994, 0.681, 5.917], [9.397, 4.352, 7.57], [7.858, 6.32, 12.124], [1.29, 0.498, 13.722], [1.004, 4.74, 11.01], [7.022, 6.589, 15.645], [4.555, 8.985, 11.565], [5.011, 2.874, 6.282], [5.503, 6.865, 5.981], [4.252, 7.87, 5.989], [8.609, 5.949, 10.748], [8.727, 7.218, 13.163], [1.066, 0.78, 10.431], [9.069, 6.907, 8.295], [4.816, 9.271, 5.273], [6.874, 9.684, 12.351], [4.408, 4.13, 9.834], [6.102, 6.896, 16.941], [2.5, 8.381, 8.338], [2.096, 2.129, 6.673], [8.59, 2.023, 6.474], [3.301, 7.891, 11.267], [5.71, 4.23, 5.701], [5.738, 3.947, 8.965], [6.165, 3.882, 13.013], [6.289, 2.411, 12.195], [7.187, 2.135, 10.762], [0.545, 6.016, 10.119], [1.685, 7.072, 7.802], [0.053, 6.23, 6.064], [9.991, 10.393, 6.191], [1.025, 9.971, 6.416], [2.536, 4.709, 11.518], [6.66, 10.376, 8.652], [6.28, 5.552, 6.488], [3.852, 8.416, 7.456], [5.303, 1.534, 5.4], [3.381, 3.003, 6.248], [5.571, 2.79, 7.826], [1.128, 8.597, 5.588], [2.901, 0.616, 14.127], [5.718, 0.02, 5.847], [2.946, 6.941, 5.497], [7.611, 2.878, 19.564], [9.999, 10.474, 19.272], [6.391, 9.396, 21.907], [0.07, 5.223, 14.972], [3.372, 9.907, 17.0], [6.389, 4.149, 21.908], [2.917, 7.973, 18.791], [8.142, 3.823, 23.719], [8.141, 9.075, 23.72], [4.639, 5.264, 22.202], [1.287, 10.298, 20.123], [4.672, 10.48, 20.003], [6.391, 1.214, 19.547], [9.89, 9.397, 21.903], [1.148, 1.381, 23.666], [8.14, 0.012, 22.193], [0.142, 8.942, 16.43], [6.418, 2.139, 16.009], [9.598, 3.517, 19.509], [9.893, 1.423, 21.712], [4.642, 1.381, 23.666], [2.887, 4.15, 21.909], [6.449, 0.571, 14.815], [5.818, 8.489, 16.843], [4.642, 0.011, 22.194], [5.883, 3.591, 14.573], [1.138, 3.821, 23.727], [8.95, 10.179, 16.056], [9.519, 7.571, 15.641], [6.39, 6.674, 21.717], [2.89, 7.927, 23.298], [8.223, 5.165, 20.144], [2.89, 2.674, 23.294], [4.027, 4.289, 16.416], [9.891, 2.677, 23.294], [2.848, 4.467, 14.863], [9.832, 1.481, 16.392], [1.136, 9.074, 23.721], [1.14, 5.262, 22.201], [3.018, 9.958, 19.058], [3.03, 4.44, 18.25], [2.893, 1.427, 21.706], [8.102, 0.055, 20.033], [2.907, 6.194, 19.516], [4.636, 3.821, 23.722], [6.332, 4.48, 19.274], [2.514, 1.144, 16.326], [9.893, 4.146, 21.908], [8.133, 1.384, 23.664], [0.997, 3.065, 19.962], [1.146, 6.634, 23.67], [1.139, 0.013, 22.193], [9.941, 8.607, 18.426], [2.895, 6.677, 21.714], [2.889, 9.402, 21.912], [9.89, 6.673, 21.717], [8.142, 6.633, 23.672], [6.482, 1.054, 17.637], [2.934, 2.847, 19.742], [6.388, 1.424, 21.708], [4.642, 9.071, 23.72], [6.391, 7.925, 23.298], [5.01, 2.827, 19.722], [4.5, 6.379, 16.613], [9.891, 7.929, 23.296], [4.655, 5.416, 20.106], [9.636, 4.879, 18.046], [6.388, 2.676, 23.292], [8.142, 5.263, 22.199], [4.64, 6.63, 23.676], [0.756, 0.133, 17.605], [1.056, 5.767, 20.032], [2.294, 7.591, 12.457], [3.847, 8.295, 15.881], [4.164, 2.267, 16.154], [9.614, 6.692, 19.439], [9.855, 10.329, 11.144], [7.443, 4.893, 12.859], [1.839, 7.993, 15.628], [1.13, 3.778, 14.163], [6.78, 6.309, 18.276], [5.93, 3.988, 17.306], [0.77, 1.999, 13.313], [8.415, 2.814, 15.895], [8.749, 5.235, 15.992], [2.836, 1.454, 18.401], [4.954, 8.772, 14.349], [0.8, 0.194, 15.281], [6.554, 7.185, 11.658], [5.052, 0.173, 13.255], [7.377, 8.804, 14.896], [0.453, 7.076, 13.602], [1.049, 2.599, 16.024]]}, "structure_after_r2SCAN": {"cell_angstrom": [10.5, 10.5, 29.0], "elements": "O Si O Si O O O O O O Si O Si O O O O Si O Si O O O Si O O Si O O O O Si Si Si O O Si O Si O O O O O O O Si Si Si O Si O Si Si O Si O O O O Si O Si Si O O O O O O Si O O Hf O O O O O O O Hf O O Hf O O Hf Hf Hf Hf O O O O O Hf O O O O O Hf O Hf Hf Hf O Hf O Hf Hf O O O Hf O Hf Hf O O O O Hf O O O O O O Hf O O Hf O O Hf O O Hf Hf O O O O Sn O Dy Dy O O Sn O O O O Dy O O O O Dy Dy Dy O", "tags": "100011000101101101011011100110011111000111001110001001111000010000000100112112122211122211122211212112212121122112112112212212222112221121122211111111111111111111111", "positions_angstrom": [[4.952, 4.828, 12.273], [8.499, 0.38, 6.497], [6.005, 5.307, 8.089], [9.253, 5.872, 7.032], [9.563, 1.922, 18.062], [6.985, 3.566, 9.927], [2.183, 1.842, 8.277], [8.112, 10.235, 7.94], [0.698, 2.908, 6.357], [6.51, 9.036, 9.615], [9.8, 2.844, 7.204], [9.689, 8.366, 10.389], [1.005, 2.026, 9.389], [5.594, 0.103, 7.47], [0.301, 4.904, 12.388], [0.9, 3.512, 10.01], [1.512, 9.627, 7.946], [6.229, 8.673, 11.184], [10.091, 1.973, 8.541], [9.642, 6.887, 9.83], [4.088, 6.617, 10.556], [7.318, 10.379, 5.485], [6.454, 1.037, 9.802], [4.007, 5.089, 11.017], [8.594, 1.66, 11.188], [7.854, 5.862, 6.199], [1.434, 7.113, 6.182], [0.522, 9.854, 12.776], [2.604, 8.555, 9.91], [1.994, 0.681, 5.917], [9.397, 4.352, 7.57], [7.896, 6.329, 12.08], [1.274, 0.578, 13.49], [1.007, 4.809, 10.918], [6.969, 6.751, 15.358], [4.6, 8.976, 11.459], [5.011, 2.874, 6.282], [5.503, 6.865, 5.981], [4.252, 7.87, 5.989], [8.651, 5.937, 10.716], [8.748, 7.242, 13.106], [1.094, 0.884, 10.47], [9.069, 6.907, 8.295], [4.816, 9.271, 5.273], [6.901, 9.643, 12.31], [4.39, 4.098, 9.809], [6.09, 7.035, 16.686], [2.5, 8.381, 8.338], [2.096, 2.129, 6.673], [8.59, 2.023, 6.474], [3.328, 7.91, 11.196], [5.71, 4.23, 5.701], [5.738, 3.947, 8.965], [6.135, 3.989, 12.926], [6.241, 2.501, 12.153], [7.177, 2.167, 10.758], [0.584, 6.114, 10.065], [1.685, 7.072, 7.802], [0.053, 6.23, 6.064], [9.991, 10.393, 6.191], [1.025, 9.971, 6.416], [2.53, 4.745, 11.471], [6.66, 10.376, 8.652], [6.28, 5.552, 6.488], [3.852, 8.416, 7.456], [5.303, 1.534, 5.4], [3.381, 3.003, 6.248], [5.571, 2.79, 7.826], [1.128, 8.597, 5.588], [2.89, 0.728, 13.82], [5.718, 0.02, 5.847], [2.946, 6.941, 5.497], [7.634, 2.99, 19.299], [10.014, 10.63, 19.015], [6.421, 9.512, 21.598], [0.105, 5.314, 14.822], [3.348, 10.027, 16.745], [6.418, 4.265, 21.6], [2.947, 8.087, 18.476], [8.171, 3.939, 23.411], [8.17, 9.191, 23.411], [4.668, 5.38, 21.893], [1.31, 10.394, 19.836], [4.719, 10.571, 19.714], [6.414, 1.328, 19.264], [9.919, 9.513, 21.595], [1.177, 1.497, 23.358], [8.169, 0.128, 21.885], [0.105, 9.062, 16.212], [6.416, 2.2, 15.79], [9.617, 3.633, 19.191], [9.922, 1.539, 21.404], [4.671, 1.497, 23.358], [2.917, 4.266, 21.6], [6.373, 0.673, 14.564], [5.774, 8.618, 16.631], [4.671, 0.127, 21.886], [5.755, 3.787, 14.483], [1.168, 3.937, 23.418], [8.959, 10.266, 15.714], [9.557, 7.571, 15.574], [6.42, 6.79, 21.408], [2.919, 8.043, 22.99], [8.259, 5.288, 19.843], [2.919, 2.79, 22.985], [4.137, 4.379, 16.035], [9.92, 2.793, 22.986], [2.86, 4.495, 14.574], [9.812, 1.592, 16.09], [1.165, 9.19, 23.412], [1.17, 5.378, 21.893], [3.045, 10.071, 18.813], [3.072, 4.538, 17.925], [2.922, 1.543, 21.398], [8.115, 0.181, 19.757], [2.941, 6.297, 19.163], [4.665, 3.937, 23.414], [6.363, 4.59, 18.999], [2.5, 1.265, 16.114], [9.923, 4.262, 21.599], [8.162, 1.5, 23.355], [1.008, 3.144, 19.658], [1.176, 6.75, 23.362], [1.168, 0.129, 21.885], [9.946, 8.763, 18.2], [2.924, 6.793, 21.406], [2.918, 9.518, 21.603], [9.919, 6.789, 21.408], [8.171, 6.749, 23.364], [6.57, 1.092, 17.364], [2.958, 3.029, 19.398], [6.418, 1.54, 21.399], [4.671, 9.187, 23.411], [6.42, 8.041, 22.99], [5.031, 2.916, 19.431], [4.494, 6.478, 16.381], [9.92, 8.045, 22.987], [4.667, 5.52, 19.799], [9.635, 4.988, 17.736], [6.418, 2.792, 22.983], [8.172, 5.379, 21.891], [4.67, 6.746, 23.368], [0.728, 0.28, 17.351], [1.097, 5.87, 19.706], [2.376, 7.602, 12.422], [3.805, 8.389, 15.684], [4.178, 2.337, 15.948], [9.66, 6.792, 19.101], [9.836, 10.384, 11.016], [7.48, 4.911, 12.838], [1.814, 8.089, 15.41], [1.099, 3.845, 13.988], [6.811, 6.407, 17.977], [5.984, 4.056, 17.07], [0.684, 2.071, 13.154], [8.384, 2.899, 15.582], [8.702, 5.38, 15.714], [2.844, 1.543, 18.159], [4.899, 8.877, 14.152], [0.846, 0.285, 15.061], [6.567, 7.152, 11.598], [4.961, 0.234, 13.029], [7.302, 8.95, 14.616], [0.492, 7.144, 13.516], [1.029, 2.71, 15.815]]}, "notes_on_the_results": {"known_limit": "Where our DFT code holds a lanthanide's 4f shell in the core, it uses pslibrary's PAW files with an added f projector. That projector was set by agreement with VASP, so a repeat in VASP isn't wholly independent. "}, "run_times": ["melt and quench of 2 cells with the learned potential PET-MAD, 64 runs (165 atoms): 2,145 to 5,283 s each on 4 vCPUs (AMD EPYC, Intel Xeon).", "r²SCAN relaxation in our DFT code, 126 runs (165 atoms): 118 to 1,327 s each on 16 vCPUs (AMD EPYC, Intel Xeon).", "HSE06 single point in our DFT code, 4 runs (165 atoms): 868 to 1,175 s each on 16 vCPUs (AMD EPYC, Intel Xeon)."]}